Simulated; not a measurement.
{"formula": "InSnCl3", "space_group": "R-3", "property": "Mössbauer parameters", "of": {"nucleus": "119Sn"}, "method": {"name": "r²SCAN+rVV10", "program": "dft", "known_error": "In our tests its isomer shifts missed 27 measured ones by 0.12 mm/s on average, and its splittings were typically a quarter off, and too large for tin(II)."}, "notes": ["The parameters are for atoms at rest. Velocities are for the γ ray of 23.87 keV. The splitting has the sign of eQVzz, for the excited level's tabulated quadrupole moment Q of −132 mb (Stone, IAEA, INDC(NDS)-0833, 2021).", "The isomer shift is against CaSnO₃ or SnO₂, from the density at the nucleus by a straight line that is fitted to the measured shifts of 27 sites. How well it ranks similar crystals hasn't been tested.", "Spin–orbit coupling is left out, which can move the gradients at and beside In and Sn. In our tests it moved some heavy elements' by next to nothing, and Bi's in Bi₂Se₃ by over half.", "The remaining notes are on the crystal's structure and ground state.", "The gap of a halide in r²SCAN+rVV10 is typically 25 to 35% too narrow, by our tests."], "caution": "The crystal's structure or ground state is in some doubt; see the notes after the results.", "values": {"sites": {"Sn": {"isomer_shift_mm_per_s": 3.73, "quadrupole_splitting_mm_per_s": 1.21, "Vzz_1e21_V_per_m2": -14.6, "asymmetry": 0, "Vzz_axis": "along c"}}}, "structure": {"cell": {"a": 8.148, "c": 15.81}, "sites": [["In", "6c", 0, 0, 0.1074], ["Sn", "6c", 0, 0, 0.3553], ["Cl", "18f", 0.001, 0.2497, 0.2528]], "relaxed_in": "r²SCAN+rVV10", "starting_structure": "a calculated one from the Materials Project"}, "ground_state": {"method": "r²SCAN+rVV10", "program": "dft", "energy_above_hull_meV_per_atom": 60, "magnetic_order": "none"}, "notes_on_the_results": {"notes": ["By Löwdin's projections, Sn's valence shell holds 1.87 s and 1.42 p electrons, of which the p orbital along the axis of Vzz holds 0.58 electrons, and the two across it 0.42 each on average. These counts move charge from anions to cations, so they compare only between sites with like neighbours, and to about 0.03 electron. In our tests an imbalance of under 0.2 electron followed the gradient poorly. In a few test crystals an s electron was worth about +3.6 mm/s of shift, and a p electron −0.4.", "The remaining notes are on the crystal's structure and ground state.", "The crystal's relaxation moved far from the starting structure.", "The crystal's strongest bonds, judged by their lengths, formed layers before its relaxation, and now form a three-dimensional network.", "Another structure of this formula, one from the Materials Project in space group Fmm2, lies 13 meV per atom below the crystal."]}, "run_times": {"this_property": ["r²SCAN+rVV10 single point with electric field gradients (10 atoms, 162 k-points): 28 s on 4 vCPUs (Intel Xeon).", "r²SCAN+rVV10 single point (10 atoms, 162 k-points): 40 s on 4 vCPUs (Intel Xeon).", "Together these used 4.5 vCPU-minutes."]}}